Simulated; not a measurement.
{"formula": "Al2O3", "space_group": "Pna2_1", "property": "point defect", "of": {"defect": "Ga on Al's site", "site": ["Al", "4a", 0.177, 0.3476, 0.2007]}, "method": {"name": "r²SCAN supercell at one k-point, searched from several starting structures in PBEsol, corrected for its size, and set against HSE06's band edges", "program": "VASP 6.6.1, with our DFT code for the band edges and the permittivity, and pydefect 0.10.1 for the correction", "known_error": "This sort of defect wasn't checked systematically, but donors' levels deeper than 0.1 eV were 0.4 eV from measured ones on average, and anion vacancies' 0.6 eV; formation energies were 0.5 eV off for Schottky and Frenkel pairs, nearly all in halides, and a like calculation of neutral oxygen vacancies was 0.8 eV off."}, "notes": ["An electron that might trap itself beside it wasn't sought. Only the nearest neighbours are listed, so longer bonds may be left out. HSE06 often makes so wide a gap too narrow, by a few tenths of an eV or, in the widest, by over 2 eV, so levels may lie further from one edge or both than is given, and one just inside the true gap may be missed. The edges' error also passes into the formation energies of charged states, and of those with a shallow or localised carrier.", "The remaining notes are on the crystal's structure and ground state.", "A real form can lie above another if it is made at high pressure or temperature. DFT can also misrank two forms, as r²SCAN puts rutile above anatase, and hcp Co above bcc.", "The gap in r²SCAN is typically 20 to 30% too narrow, by our tests."], "caution": "Some of these results are doubtful; see the notes after them.", "values": {"host_band_gap_eV": 7.0, "stable_charges": [0, -2], "transition_levels": [{"charges": "0/-2", "above_valence_band_eV": 6.56, "below_conduction_band_eV": 0.44}], "formation_energy_with_fermi_level_at_valence_band_top_eV": {"0": 0.14, "-1": 7.08, "-2": 13.26}, "formation_energy_with_fermi_level_in_mid_gap_eV": 0.14, "growth_for_these_energies": {"favours_the_defect": "most", "chemical_potentials_from_elements_at_0_K_eV": {"Ga": -3.57, "Al": -6.56}, "in_equilibrium_with": ["solid Ga₂O₃ from the Materials Project"]}}, "structure": {"cell": {"a": 4.837, "b": 8.312, "c": 8.937}, "sites": [["Al", "4a", 0.1732, 0.0305, 0], ["Al", "4a", 0.1837, 0.66, 0.0098], ["Al", "4a", 0.1861, 0.346, 0.7881], ["Al", "4a", 0.177, 0.3476, 0.2007], ["O", "4a", 0.0204, 0.8243, 0.1288], ["O", "4a", 0.0216, 0.4881, 0.6353], ["O", "4a", 0.0186, 0.1685, 0.1411], ["O", "4a", 0.1567, 0.6686, 0.3742], ["O", "4a", 0.157, 0.999, 0.4054], ["O", "4a", 0.1567, 0.3388, 0.3997]], "relaxed_in": "r²SCAN", "starting_structure": "a measured one from the Crystallography Open Database"}, "ground_state": {"method": "r²SCAN", "program": "our DFT code", "energy_above_hull_meV_per_atom": 25, "magnetic_order": "none"}, "notes_on_the_results": {"notes": ["Charges from +2 to −2 were calculated, in a supercell of 80 atoms whose images lie 9.6 Å apart. There, at one mean-value k-point, away from Γ, VASP relaxed 19 defect structures with PBEsol, and then, with r²SCAN, the best at each charge that the defect held. A relaxation stops, often at its first step in the second functional, once it is predicted to gain under 4 meV more in the first or 8 meV in the second, and that gain is counted. One that runs out of steps may have up to 50 meV left. The size correction (after Kumagai and Oba) uses a static permittivity of 11.0 to 11.5 by axis. Of three sites it is on the one that is lowest at a charge of 0, by 0.05 and 0.12 eV in PBEsol. Its other charges were started only there, and on another site its levels may differ. Of the four sites that Al has, only three were calculated.", "Aligned by the mean electrostatic potential, HSE06's valence-band top lies 0.92 eV below r²SCAN's, and its conduction-band bottom 0.08 eV above r²SCAN's, whose gap is 6.00 eV with the supercell's settings. Unless it is said below, a deep level stays put while those edges move, so its depth changes by that edge's shift.", "The level (0/−2) takes more than one electron at once (negative U), and there the charge −1 lies 0.38 eV higher.", "At a charge of 0, it has 4 O at 1.80 to 1.85 Å, where Al had 4 O at 1.74 to 1.78 Å. At a charge of −2, it has 3 O at 1.91 to 2.03 Å, where Al had 4 O at 1.74 to 1.78 Å (of which 1 O is now 2.60 Å away), and lies 0.3 Å off the site, and one O atom has moved 1.1 Å away from the defect's site. At a charge of +1 the defect has the localised hole. 82% of its orbital is on one O. The O's 3 bonds to Al, of 1.80 to 1.83 Å, lengthen by 0.14 Å.", "The following capture's numbers are only for information, and aren't settled, since the energy of one of its two charges isn't. At a charge of +1 the defect can capture an electron from the conduction-band bottom, which frees 5.68 eV. The atoms then move, by 1.7 amu^½ Å in mass-weighted distance, and give 1.55 eV to phonons, so the emission peaks at 4.13 eV. Of that relaxation, 0.50 eV is the correction for the cell's size, mostly for the ions' polarisation beyond it. The motion and its forces are only those within the cell. By the forces that set off that motion, the phonons' mean energy is 72 meV, and so the Huang–Rhys factor is 21. That makes the band 0.79 eV wide at half its height in the cold, and 0.84 eV at 300 K. The two states' parabolas cross 2.7 eV up, which is the classical barrier to capture without light. Any error in HSE06's gap passes into these energies.", "A hole traps itself beside it by 1.32 eV, and in the perfect crystal by 1.28 eV, so the defect hardly binds it, and the energy and levels at a charge of +1 aren't counted.", "These numbers aren't settled, and are only for information. With the Fermi level at the valence-band top, the formation energy came out at 1.47 eV at a charge of +2 and −1.18 eV at +1. A localised carrier's energy is from an orbital of the distorted cell without it, and moves with its band edge from r²SCAN to HSE06. Counted from the valence-band top, the runs put the level (+1/0) at 1.32 eV.", "O₂ is taken as no richer than at 1000 K and 1 bar, and all else is at 0 K. With the Fermi level less than 0.37 eV below the conduction-band bottom its energy is below zero, so it would form until it had pushed the Fermi level back.", "The remaining notes are on the crystal's structure and ground state.", "The crystal lies 25 meV per atom above another structure of this formula, a measured one (COD 2300448) in space group R-3c."]}, "run_times": {"this_property": ["Our DFT code, r²SCAN single point (40 atoms, 24 k-points): 17 s on 4 vCPUs (AMD EPYC).", "Our DFT code, HSE06 single point (40 atoms, 16 k-points): 67 s on 16 vCPUs (AMD EPYC).", "Our DFT code, r²SCAN single point with band energies (40 atoms, 54 k-points, bands at 4 k-points): 10 s on 16 vCPUs (AMD EPYC).", "Our DFT code, r²SCAN DFPT Γ-point phonons, permittivity and Born charges with their ground state (40 atoms, 24 k-points, further k-points of its own for the field's response): 94 s on 16 vCPUs (AMD EPYC).", "pydefect, finite-size charge corrections, 22 runs: 1 to 5 s each on 4 vCPUs, summing to 51 s.", "Its runs, timed or not, include those on the perfect crystal, and any on an element, but not those behind its hull of competing phases."]}}